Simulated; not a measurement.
{"title": "SF₆ breaking its S–F bond, on bare RuO₂(110)", "sort": "an etchant's dissociation", "process": "chemical etching, by neutral molecules or atoms in a vacuum, with no ions, light or solvent", "equation": "the surface + SF₆(g) → 2 F (each on 1 Ru) + SF₄ (near the surface, with no covalent bond to it)", "notation": "A star marks an atom that is bound to the rest of the solid, a dot a dangling bond, and (g) one molecule or atom in the gas.", "surface": "bare RuO₂(110).", "molecules": ["SF₆, sulfur hexafluoride"], "series": [{"series": "A molecule breaks one of its bonds on a bare surface (the surface: bare RuO₂(110))", "what_changes": "the etchant", "here": "SF₆"}, {"series": "A molecule breaks one of its bonds on a bare surface (the etchant: SF₆)", "what_changes": "the surface and its site", "here": "bare RuO₂(110)"}], "method": {"slab": "The slab was cut from the bulk crystal, with 3 trilayers. The lowest is held at the bulk's places. For this record DFT relaxed all but the 36 held atoms of the slab's 108 (Ru₃₆O₇₂), in a periodic cell of 11.25 by 11.25 Å at 112° (1.18 nm²) that is 25 Å high.", "dft": "Plane-wave PAW DFT, with a cutoff of 570 eV (around which the plane waves fade out), a 3×3 mesh of k-points centred on Γ, Gaussian smearing of 0.2 eV and a dipole correction. Each gas is one molecule in a box, at the same cutoff. Structures were converged on r²SCAN+rVV10's own forces, to 0.03 eV/Å unless a doubt says otherwise, by our optimiser, in which a learned potential only chooses the next point. Each energy is then a single point with a search for lower electronic states, magnetic ones included. That search keeps the metal's magnetic order.", "search": "Paths were searched with the potential PET-MAD (PET-MAD-S 1.6, learned from r²SCAN without spin), with D3(BJ) added. From 3 choices of reacting atoms it relaxed 112 poses with the bonds half made, tried to climb from 22 of them to saddles, and drove the bonds from 10 other starts, and found 25 paths, repeats included. The choices were of these sorts: with only F drawn to Ru; with F drawn to Ru and S to O; with F drawn to Ru and S to Ru. 3 of the lowest paths were then tried in DFT. The record gives one that runs downhill from the gas if there is one, and otherwise the lowest, preferring those without side reactions. Each saddle has a negative curvature in DFT, and was followed down on both sides. A lower path, or another reaction altogether, may exist. Any barrier between the gas and the path's start wasn't searched for in DFT. Beside those counts, a second search from 33 new starts, with another learned potential, offered DFT one further path. The path that is given came from it. The lowest product was sought from poses of the whole gas, and then by 582 relaxations in another learned potential, with the fragments set down at random sites or as in like cases' products. DFT relaxed 3 of the forms that those searches gave. The times that are listed leave out those searches' runs on the potentials.", "zero_point_terms": "They are harmonic, from the vibrations of 13 atoms at and around the reacting bonds, with all the others held."}, "known_errors": ["This sort of step hasn't been checked against measurements. Where 17 saddles from the same search were set against experiments, mostly for small molecules on silicon and metals, r²SCAN+rVV10's energy from the gas was off by 0.38 eV on average (70% of their mean size), and too low in 16. In a related check of 14 measured bonds of H, O, Cl and I atoms to metals, r²SCAN+rVV10 overbound by a mean 12% (28% in the four with a halogen), where RPBE erred by 5%.", "In a random 44 steps with a whole barrier, a harder search from another seed moved that by a mean 0.04 eV (3%), and lowered no highest saddle by over 0.05 eV, but in two it found only a barrier 0.3 or 0.5 eV (5 or 48%) higher. Of eight with a partial or stray path, it lowered one by 1.05 eV (75% of those barriers' mean). Of 11 with no barrier, it gave a saddle in one. ", "Energies are electronic ones, extrapolated to no smearing, with no zero-point, thermal or entropy terms and no spin–orbit coupling. They hold for this slab and coverage, and the slab's size wasn't varied for this case."], "doubts": ["Some of these results are doubtful; see the notes after them."], "reacting_bonds": {"mechanism_searched": "One S–F bond parts. The halves were drawn towards open atoms of the surface, but are free to end anywhere, or to part further.", "site_and_mechanism": "with only F drawn to Ru", "bonds_to_break": ["F110–S109"], "pairs_that_the_search_drew_together": ["Ru79–F110"]}, "outcome": "One saddle was found on the path. The lowest product found with no other bond of the gas parted is F (on 1 Ru) + SF₅ (on 1 O and 1 Ru).", "values": [{"quantity": "barrier", "definition": "The energy of the saddle less that of the path's start.", "eV": {"r²SCAN+rVV10": 0.3, "rev-vdW-DF2": 0.03, "RPBE": 0.22}, "agreement": "The slab's 2 methods with dispersion span 0.27 eV, or 90% of r²SCAN+rVV10's value.", "zero_point_term_to_add_eV": {"r²SCAN+rVV10": -0.09}}, {"quantity": "saddle's energy from the gas", "definition": "The energy of the saddle less that of the reactants apart. It's negative where the saddle lies below the gas's level.", "eV": {"r²SCAN+rVV10": -0.29, "rev-vdW-DF2": -0.35, "RPBE": 0.59}, "zero_point_term_to_add_eV": {"r²SCAN+rVV10": -0.08}}, {"quantity": "reverse barrier", "definition": "The energy of the saddle less that of the path's end.", "eV": {"r²SCAN+rVV10": 1.42, "rev-vdW-DF2": 1.57, "RPBE": 1.93}, "agreement": "The slab's 2 methods with dispersion span 0.15 eV, or 11% of r²SCAN+rVV10's value.", "zero_point_term_to_add_eV": {"r²SCAN+rVV10": 0.03}}, {"quantity": "largest rise", "definition": "Each method's own largest rise from one state to a later one, between the reactants and the products, among the states that it calculated. In r²SCAN+rVV10 it's from the path's start to the saddle.", "eV": {"r²SCAN+rVV10": 0.3, "rev-vdW-DF2": 0.03, "RPBE": 0.59}, "agreement": "The slab's 2 methods with dispersion span 0.27 eV, or 90% of r²SCAN+rVV10's value.", "zero_point_term_to_add_eV": {"r²SCAN+rVV10": -0.09}}, {"quantity": "adsorption energy", "definition": "The energy of the path's start less that of the reactants apart. It's negative where the gas binds, before it reacts. Only places near the reacting sites were searched.", "eV": {"r²SCAN+rVV10": -0.59, "rev-vdW-DF2": -0.39, "RPBE": 0.37}, "zero_point_term_to_add_eV": {"r²SCAN+rVV10": 0.02}}, {"quantity": "reaction energy", "definition": "The energy of the path's end less that of the reactants apart. It's negative where the step releases energy. The product is the minimum in which this path ends, and may not be the lowest.", "eV": {"r²SCAN+rVV10": -1.71, "rev-vdW-DF2": -1.93, "RPBE": -1.34}, "zero_point_term_to_add_eV": {"r²SCAN+rVV10": -0.11}}, {"quantity": "reaction energy to the lowest product found", "definition": "The energy of the same bond's splitting, to the lowest product of a separate search over sites and conformers, which a learned potential proposed and DFT relaxed. No path to that product was calculated. This case's series take this value. In it S109 is bonded to F112, F114, F111, O103, F115 and F113; F110 is bonded to Ru79. r²SCAN+rVV10 chose that product, and in rev-vdW-DF2 and RPBE the record's other one is lower.", "eV": {"r²SCAN+rVV10": -1.93, "rev-vdW-DF2": -1.57, "RPBE": -0.44}}], "rate_constants": {"about": "log₁₀ of rates in s⁻¹ over one saddle at one site, by harmonic transition-state theory. Each takes its method's energies, and r²SCAN+rVV10's quantum vibrations of the atoms that the zero-point terms cover, with those under 50 cm⁻¹ raised to that. The spread is that of the methods with dispersion. It isn't the whole error, since tunnelling, other paths, anharmonic motion and the other atoms' entropy are left out. None is given where a barrier is too low for the theory, or from a molecule that the method binds by under 3kT. They haven't been checked against measurements, and aren't rates of growth or etching.", "tables": [{"of": "From the path's start over the saddle. The molecule can desorb instead, so this doesn't rank gases by how readily they react.", "rates": [{"celsius": 25, "log10_per_second": {"r²SCAN+rVV10": 9.2, "rev-vdW-DF2": null, "RPBE": null}}, {"celsius": 250, "log10_per_second": {"r²SCAN+rVV10": 11.0, "rev-vdW-DF2": null, "RPBE": null}}, {"celsius": 600, "log10_per_second": {"r²SCAN+rVV10": 12.0, "rev-vdW-DF2": null, "RPBE": null}}]}, {"of": "Backwards from the path's end over the saddle.", "rates": [{"celsius": 25, "log10_per_second": {"r²SCAN+rVV10": -13.1, "rev-vdW-DF2": -15.6, "RPBE": -21.7}, "spread_in_decades": 2.5}, {"celsius": 250, "log10_per_second": {"r²SCAN+rVV10": -2.7, "rev-vdW-DF2": -4.1, "RPBE": -7.6}, "spread_in_decades": 1.4}, {"celsius": 600, "log10_per_second": {"r²SCAN+rVV10": 2.9, "rev-vdW-DF2": 2.0, "RPBE": -0.1}, "spread_in_decades": 0.9}]}]}, "notes": ["In rev-vdW-DF2 the atoms' moments differ much from r²SCAN+rVV10's in the surface before the step, the path's start, the saddle and the path's end.", "In RPBE the atoms' moments differ much from r²SCAN+rVV10's in the surface before the step, the path's start, the saddle and the path's end."], "states": {"about": "All of these are r²SCAN+rVV10's, unless a key names another method. An atom's number is its place in the cell, and a bonded neighbour is any atom within about 1.3 times the sum of the covalent radii, which at a saddle can be a mere contact. Energies count from the surface before the step, with any arriving gas far away. An imaginary wavenumber is from DFT's curvature along a direction that the optimiser's model gave, so its size is a lower limit. Atoms' moments are Hirshfeld's. Where a molecule has no bound empty level, its LUMO is a state of its box. A d band's centre is taken from 10 eV below the Fermi level to 5 eV above. The dipole is the whole cell's, and is positive where its positive end is on top.", "in_order": [{"state": "the surface before the step", "is": "a minimum", "bonded_neighbours_Å": {"Ru79": "O67 1.85, O101 1.97, O93 1.97, O100 1.97, O91 1.97"}, "bader_charges_e": {"Ru79": 1.74}, "moments_muB": {"cell": 10.12, "Ru79": -0.88}, "work_function_eV": 5.67, "d_band_centres_from_the_fermi_level_eV": {"Ru79": -1.42}, "cell's_moment_by_method_muB": {"r²SCAN+rVV10": 10.1, "rev-vdW-DF2": 6.4, "RPBE": 7.6}, "dipole_e_Å": 0.07}, {"state": "the arriving gas", "is": "a molecule of SF₆", "lengths_Å": {"F110–S109": 1.57}, "bonded_neighbours_Å": {"S109": "F111 1.57, F115 1.57, F113 1.57, F114 1.57, F110 1.57, F112 1.57", "F110": "S109 1.57"}, "bader_charges_e": {"S109": 4.15, "F110": -0.69}, "homo_lumo_gap_eV": {"r²SCAN+rVV10": 8.23}}, {"state": "the path's start", "is": "a minimum", "energy_eV": -0.59, "lengths_Å": {"F110–S109": 1.61, "Ru79–F110": 2.51}, "bonded_neighbours_Å": {"Ru79": "O67 1.85, O100 1.97, O93 1.97, O101 1.98, O91 1.98", "S109": "F113 1.56, F112 1.56, F114 1.56, F115 1.56, F110 1.61, F111 1.61", "F110": "S109 1.61"}, "bader_charges_e": {"Ru79": 1.75, "S109": 4.13, "F110": -0.69, "sum over the atoms from the gas": 0.0}, "moments_muB": {"cell": 10.14, "Ru79": -0.84, "S109": 0.0, "F110": 0.0}, "work_function_eV": 5.21, "dipole_e_Å": 0.37}, {"state": "the saddle", "is": "a saddle", "energy_eV": -0.29, "lengths_Å": {"F110–S109": 1.77, "Ru79–F110": 2.22}, "imaginary_wavenumber_per_cm": 492, "bonded_neighbours_Å": {"Ru79": "O67 1.87, O100 1.96, O93 1.96, O101 1.99, O91 1.99, F110 2.22", "S109": "F114 1.56, F115 1.56, F113 1.58, F112 1.58, F110 1.77, F111 1.78", "F110": "S109 1.77, Ru79 2.22"}, "bader_charges_e": {"Ru79": 1.8, "S109": 3.55, "F110": -0.58, "sum over the atoms from the gas": -0.27}, "moments_muB": {"cell": 10.52, "Ru79": -0.82, "S109": 0.11, "F110": 0.04}, "work_function_eV": 5.48, "dipole_e_Å": 0.2, "other_bonds_since_the_reactants": "Ru81–F111 formed"}, {"state": "the path's end", "is": "a minimum", "energy_eV": -1.71, "lengths_Å": {"F110–S109": 3.22, "Ru79–F110": 1.86}, "bonded_neighbours_Å": {"Ru79": "F110 1.86, O67 1.94, O100 1.98, O93 1.98, O101 1.99, O91 1.99", "S109": "F114 1.56, F115 1.56, F113 1.64, F112 1.70", "F110": "Ru79 1.86"}, "bader_charges_e": {"Ru79": 2.0, "S109": 2.69, "F110": -0.56, "sum over the atoms from the gas": -1.13}, "moments_muB": {"cell": 9.29, "Ru79": -1.21, "S109": 0.0, "F110": -0.16}, "work_function_eV": 6.86, "dipole_e_Å": -0.7, "other_bonds_since_the_reactants": "Ru81–F111 formed, and S109–F111 parted"}]}, "structures": {"about": "Positions in Å of the reacting groups and the atoms that hold them, with the vacuum along +z. The minima and saddles are r²SCAN+rVV10's. The slab is periodic in its plane, so two bonded atoms may be printed a cell apart.", "the path's start": "O67 7.89 6.09 11.57; Ru79 7.88 6.10 13.42; Ru81 5.32 7.84 13.42; O91 9.85 6.22 13.61; O93 7.28 7.97 13.55; O100 5.92 5.96 13.55; O101 8.49 4.23 13.61; S109 6.59 6.97 17.03; F110 7.54 6.33 15.90; F111 5.65 7.62 15.90; F112 7.47 8.26 17.00; F113 5.72 5.69 16.99; F114 7.51 6.35 18.13; F115 5.67 7.60 18.12", "the saddle": "O67 7.90 6.09 11.58; Ru79 7.87 6.11 13.45; Ru81 5.33 7.83 13.45; O91 9.85 6.22 13.60; O93 7.29 7.98 13.53; O100 5.91 5.96 13.53; O101 8.49 4.23 13.60; S109 6.59 6.98 16.86; F110 7.67 6.25 15.65; F111 5.52 7.71 15.64; F112 7.48 8.28 16.79; F113 5.70 5.67 16.79; F114 7.52 6.34 17.94; F115 5.66 7.61 17.94", "the path's end": "O67 7.89 6.09 11.61; Ru79 7.89 6.11 13.55; Ru81 5.32 7.84 13.55; O91 9.87 6.22 13.56; O93 7.29 7.99 13.53; O100 5.92 5.96 13.56; O101 8.51 4.22 13.58; S109 7.78 8.72 17.31; F110 7.93 6.13 15.41; F111 5.33 7.89 15.41; F112 8.73 10.11 17.04; F113 6.90 7.43 17.84; F114 8.92 8.25 18.27; F115 6.92 9.62 18.27"}, "notes_on_the_results": {"doubts": ["This slab's lowest state is magnetic in r²SCAN+rVV10, and more weakly so in RPBE, which wasn't checked against a measurement.", "By the path's end, S109–F111 parted too. The search didn't ask for that, and the energies include it."]}, "run_times": ["search for the step's paths with the learned potential PET-MAD and D3(BJ) (115 atoms): 1,538 s on 16 vCPUs (AMD EPYC).", "starts for a second search with the learned potential PET-MAD and D3(BJ) (115 atoms): 353 s on 8 vCPUs (Intel Xeon).", "searches for saddles and their ends with a learned potential, and not DFT (115 atoms): 85 s on one shared H100.", "single points on a second search's paths with the learned potential PET-MAD and D3(BJ) (115 atoms): 54 s on 4 vCPUs (AMD EPYC).", "r²SCAN+rVV10 relaxation, with the learned potential PET-MAD choosing the steps, 7 runs (108 to 115 atoms): 632 to 1,567 s each on 32 vCPUs (AMD EPYC, AMD EPYC 9755, Intel Xeon, Intel Xeon 6975P-C).", "r²SCAN+rVV10 single point, with a search for lower electronic states, 10 runs (108 to 115 atoms): 369 to 1,795 s each on 32 vCPUs (AMD EPYC, AMD EPYC 9755, Intel Xeon, Intel Xeon 6975P-C, Intel Xeon Platinum 8488C).", "r²SCAN+rVV10 relaxation of a molecule in the DFT code, with the learned potential PET-MAD choosing the steps (7 atoms): 19 s on 8 vCPUs (AMD EPYC).", "r²SCAN+rVV10 single point of a molecule in the DFT code, with a search for lower electronic states (7 atoms): 17 s on 8 vCPUs (AMD EPYC).", "r²SCAN+rVV10 search for saddles and their ends in the DFT code, with the learned potential PET-MAD choosing the steps (115 atoms): 6,437 s on 32 vCPUs (AMD EPYC).", "rev-vdW-DF2 single point, with a search for lower electronic states, 2 runs (108 to 115 atoms): 358 to 473 s each on 32 vCPUs (AMD EPYC, AMD EPYC 9755).", "RPBE single point, with a search for lower electronic states, 2 runs (108 to 115 atoms): 225 to 364 s each on 32 vCPUs (AMD EPYC, Intel Xeon 6975P-C).", "rev-vdW-DF2 single point of a molecule in the DFT code, with a search for lower electronic states (7 atoms): 13 s on 8 vCPUs (AMD EPYC).", "RPBE single point of a molecule in the DFT code, with a search for lower electronic states (7 atoms): 8 s on 8 vCPUs (AMD EPYC).", "rev-vdW-DF2 single points on 3 structures in the DFT code, with a search for lower electronic states (115 atoms): 3,778 s on 32 vCPUs (Intel Xeon).", "RPBE single points on 3 structures in the DFT code, with a search for lower electronic states (115 atoms): 1,336 s on 32 vCPUs (AMD EPYC).", "r²SCAN+rVV10 force constants by finite differences in the DFT code, 4 runs (108 to 115 atoms): 2,368 to 8,605 s each on 32 vCPUs (AMD EPYC, Intel Xeon).", "r²SCAN+rVV10 force constants by finite differences in the DFT code (7 atoms): 94 s on 8 vCPUs (AMD EPYC)."]}